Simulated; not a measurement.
{"formula": "TlPO3", "space_group": "P2_1/c", "property": "Seebeck coefficient against doping and temperature", "of": {"carriers": "electrons"}, "method": {"name": "Boltzmann equation at a constant relaxation time, on r²SCAN's bands with spin–orbit coupling", "program": "The DFT code and BoltzTraP2 26.3.1", "known_error": "In our only tests with gaps over 1 eV in r²SCAN, on three oxides and TiCoSb, whose gaps reach 2.2 eV, it fell short of all 14 measured coefficients, typically by a third. Our checks add no k-points between the lines that a note describes, so a value can occasionally be off by several times what they show, above all where many bands cross near an edge, as in a supercell."}, "notes": ["Each mass is that of one parabolic band with as many electrons and the same conductivity or Seebeck coefficient.", "The values without an axis are for grains of all orientations side by side. In so low a symmetry the axes are the conductivity's principal ones, which are found anew at each doping and temperature.", "While one sign of carrier conducts, the coefficient depends on how the relaxation time changes with energy, and not on its length. The second set of values has scattering in proportion to the density of states, which in doped crystals missed measurements by more, nearly always falling short, and sometimes had the wrong sign.", "The highest power factor is sought among the dopings of 10¹⁷ to 10²¹ per cm³ that give the coefficient the carriers' own sign, and leave the Fermi level within 0.5 eV of the gap.", "Doping only moves the Fermi level in the static crystal's bands, which is crude at 10²¹ per cm³. Phonon drag and polarons are left out, and whether the crystal can be so doped or so heated isn't calculated.", "The remaining notes are on the crystal's structure and ground state.", "The gap in r²SCAN is typically 20 to 30% too narrow, by our tests.", "With spin–orbit coupling a gap in r²SCAN is usually too narrow, so it needn't be nearer the real one than the gap without."], "values": {"net_doping_per_cm3": [1e+18, 1e+19, 1e+20, 1e+21], "seebeck_coefficient_microvolt_per_K": {"300 K": [-498, -302, -126, -22], "600 K": [-581, -383, -192, -47], "900 K": [-626, -428, -234, -73]}, "seebeck_coefficient_with_scattering_by_density_of_states_microvolt_per_K": {"300 K": [-450, -256, -98, -6], "600 K": [-542, -345, -160, -8], "900 K": [-588, -390, -196, -19]}, "seebeck_coefficient_by_axis_microvolt_per_K": {"best conducting": {"300 K": [-503, -307, -129, -23], "600 K": [-583, -385, -192, -46], "900 K": [-625, -427, -232, -71]}, "second": {"300 K": [-500, -304, -126, -21], "600 K": [-582, -384, -192, -44], "900 K": [-627, -429, -234, -70]}, "third": {"300 K": [-483, -287, -115, -24], "600 K": [-574, -377, -191, -54], "900 K": [-630, -432, -240, -83]}}, "conductivity_over_relaxation_time_1e18_per_ohm_m_s": {"300 K": [0.044, 0.44, 4.2, 30], "600 K": [0.041, 0.41, 4.0, 30], "900 K": [0.038, 0.38, 3.7, 27]}, "conductivity_over_relaxation_time_by_axis_1e18_per_ohm_m_s": {"best conducting": {"300 K": [0.074, 0.74, 7.2, 49], "600 K": [0.07, 0.7, 6.9, 48], "900 K": [0.065, 0.65, 6.3, 45]}, "second": {"300 K": [0.033, 0.33, 3.2, 24], "600 K": [0.031, 0.31, 3.0, 23], "900 K": [0.029, 0.29, 2.8, 21]}, "third": {"300 K": [0.027, 0.26, 2.2, 18], "600 K": [0.022, 0.22, 2.1, 18], "900 K": [0.02, 0.2, 2.0, 16]}}, "fermi_level_above_the_conduction_band_bottom_eV": {"300 K": [-0.08, -0.02, 0.06, 0.34], "600 K": [-0.23, -0.1, 0.03, 0.33], "900 K": [-0.39, -0.21, -0.01, 0.3]}, "conductivity_mass_in_electron_masses": {"300 K": [0.63, 0.64, 0.67, 0.93], "600 K": [0.68, 0.69, 0.71, 0.95], "900 K": [0.74, 0.75, 0.77, 1.0]}, "seebeck_mass_in_electron_masses": {"300 K": [1.0, 1.0, 1.0, 0.74], "600 K": [0.99, 0.98, 0.96, 0.79], "900 K": [0.93, 0.93, 0.92, 0.84]}, "highest_power_factor_over_relaxation_time_1e10_W_per_m_K2_s": {"300 K": 6.7, "600 K": 15, "900 K": 23}, "doping_at_that_power_factor_per_cm3": {"300 K": 8e+19, "600 K": 2e+20, "900 K": 2e+20}, "seebeck_coefficient_at_that_power_factor_microvolt_per_K": {"300 K": -144, "600 K": -159, "900 K": -166}, "gap_of_these_bands_eV": 4.09}, "structure": {"cell": {"a": 6.299, "b": 4.273, "c": 13.092, "beta": 111.49}, "sites": [["Tl", "4e", 0.1861, 0.1615, 0.4103], ["P", "4e", 0.3585, 0.5068, 0.6819], ["O", "4e", 0.1457, 0.139, 0.1852], ["O", "4e", 0.3612, 0.6555, 0.5796], ["O", "4e", 0.4362, 0.7446, 0.282]], "relaxed_in": "r²SCAN", "starting_structure": "a calculated one from the Open Quantum Materials Database"}, "ground_state": {"method": "r²SCAN", "program": "dft", "energy_above_hull_meV_per_atom": 0, "magnetic_order": "none"}, "notes_on_the_results": {"notes": ["The bands have a gap of 4.09 eV, against a gap of 4.29 eV without spin–orbit coupling.", "The sums count the calculated bands' states within 1.2 eV of the band edges, with BoltzTraP2's limit on the Fermi function's argument (fd._FD_XMAX) set to 60. For the second set, our script finds the mean squared velocity at each energy in bins of 0.005 meV, on up to eight randomly shifted k-meshes.", "BoltzTraP2 interpolated the bands from 1,409 k-points that symmetry leaves distinct, and misses further points near the edges by about 1 meV. The crystal's lattice planes lie up to 12.2 Å apart, so each k-point near a band edge was put on a line of 16 across the zone, at right angles to those planes. As a check, the sums were repeated with lines of half as many, and with a Fourier series that is smoother from one line to the next, each time with other random shifts. That changes the given tables of Seebeck coefficients and conductivities by 2% or less, with a coefficient's size taken as at least 86 μV/K and at most 500."]}, "run_times": {"this_property": ["r²SCAN+SOC single point with band energies, 3 runs (20 atoms, 36 k-points): from 37 s (bands at 42 k-points) to 1.9 min (bands at 152 k-points) on 16 vCPUs (Intel Xeon), summing to 4.4 min.", "r²SCAN+SOC single point with band energies, 5 runs (20 atoms, 36 k-points): from 80 s to 5.0 min (both of those: bands at 216 k-points) on 16 vCPUs (Intel Xeon), summing to 15 min.", "BoltzTraP2, band interpolation and Boltzmann transport, 3 runs (20 atoms, 13 bands): from 38 s (714 irreducible k-points) to 58 s (1,409 irreducible k-points) on 4 vCPUs (AMD EPYC), summing to 2.5 min.", "Together these used 5.4 vCPU-hours."]}}